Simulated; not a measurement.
{"formula": "BaLaCuO3", "space_group": "Cmcm", "property": "spin–orbit splittings at the band edges", "method": {"name": "r²SCAN with spin–orbit coupling", "program": "dft", "known_error": "In our tests on 11 semiconductors with no atom heavier than tellurium, r²SCAN's split-off energies were typically 5% under the measured ones (in Carrier and Wei, arXiv:cond-mat/0403409), while its gaps are usually too narrow, and its spin splittings have had only one test against measurement (Sakano et al., arXiv:1205.3005)."}, "notes": ["The bands, and so the gap, were made self-consistent with spin–orbit coupling, with no atom moved.", "The crystal has an inversion, which with time reversal keeps every level twofold, so no band's spins are split.", "Coordinates of k are in the reciprocal axes of the conventional cell.", "The remaining notes are on the crystal's structure and ground state.", "r²SCAN binds monovalent Cu in oxides too weakly against divalent Cu and the metal, by about 0.1 eV for each Cu atom in our test against measurement. So it makes Cu₂O unstable against CuO and Cu, though the real one is stable.", "r²SCAN puts Cu's and Ag's filled d levels too high, so such a compound's gap is typically 0.8 to 1.5 eV too narrow, and can close."], "values": {"r²SCAN_gap_without_the_coupling_eV": 2.62, "r²SCAN_gap_with_the_coupling_eV": 2.6, "valence_top_at": "Γ", "conduction_bottom_at": "zone-boundary point k = (0.5, 0.5, 0)", "valence_spin_splitting_meV": 0, "valence_spin_splitting_coefficient_α_eV_Å": 0, "conduction_spin_splitting_meV": 0, "conduction_spin_splitting_coefficient_α_eV_Å": 0}, "structure": {"cell": {"a": 3.969, "b": 13.533, "c": 8.491}, "sites": [["Ba", "4c", 0, 0.3051, 0.25], ["La", "4a", 0, 0, 0], ["Cu", "4c", 0, 0.6123, 0.25], ["O", "4c", 0, 0.9215, 0.25], ["O", "8f", 0, 0.3862, 0.5395]], "relaxed_in": "r²SCAN", "starting_structure": "a calculated one from the Alexandria database"}, "ground_state": {"method": "r²SCAN", "program": "dft", "energy_above_hull_meV_per_atom": 41, "magnetic_order": "none"}, "notes_on_the_results": {"notes": ["Without the coupling, neither edge is a threefold level that lies clear of the other bands, so no split-off energy is given."]}, "run_times": {"this_property": ["r²SCAN+SOC single point with band energies (12 atoms, 48 k-points, with a search for the band edges over many further k-points): 22 s on 16 vCPUs (AMD EPYC)."]}}